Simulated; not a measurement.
{"formula": "Ca3Ag2Zn", "space_group": "Cmmm", "property": "relaxed structure and formation energy", "method": {"name": "r²SCAN", "program": "dft", "known_error": "On alloys and other crystals with few anions or none in our tests, it missed measured formation enthalpies by 0.05 eV per atom and volumes by 1.5% on average. Its competing phases and elements may have used any of our builds. Put on one zero, their energies agreed within 0.13 meV per atom in nine of ten, but about one magnetic run in fifty ended in another state."}, "notes": ["A learned potential took the relaxation's first steps, and DFT finished it. No distortion of lower symmetry was looked for, except any that an order of spins or orbitals brings, so the crystal may be unstable against one.", "The hull is built from a list of measured and predicted phases of these elements, in the same method. Most of those were relaxed by a learned potential and then loosely by DFT, which in a few left the potential's cell as it was.", "In our tests the cohesive energies of 22 transition metals missed by 0.4 eV per atom on average, and a compound carries its elements' errors in proportion.", "The states at the Fermi level are averaged over about 0.1 eV.", "A label such as Ca1 counts that element's sites, in the structure's order.", "The formation energy is relative to fcc Ca, fcc Ag and hcp Zn."], "caution": "Some of these results are doubtful; see the notes after them.", "structure": {"cell": {"a": 5.198, "b": 15.623, "c": 3.665}, "sites": [["Ca", "2a", 0, 0, 0], ["Ca", "4i", 0, 0.3343, 0], ["Ag", "4j", 0, 0.1662, 0.5], ["Zn", "2c", 0.5, 0, 0.5]], "relaxed_in": "r²SCAN", "before_relaxation": {"source": "a calculated one from the Alexandria database", "space_group": "Cmmm", "cell": {"a": 5.25, "b": 15.866, "c": 3.656}, "sites": [["Ca", "2a", 0, 0, 0], ["Ca", "4i", 0, 0.3342, 0], ["Ag", "4j", 0, 0.166, 0.5], ["Zn", "2c", 0.5, 0, 0.5]]}}, "values": {"formation_energy_eV_per_atom": -0.253, "energy_above_hull_meV_per_atom": 40, "cohesive_energy_eV_per_atom": 2.5, "band_gap_eV": 0.0, "states_at_fermi_level_per_eV_per_atom": 0.75, "unenhanced_sommerfeld_coefficient_mJ_per_K2_per_mol_of_atoms": 1.76, "density_g_per_cm3": 4.48, "volume_Å3_per_atom": 24.8, "magnetic_order": "none", "dimensions_of_bonding": 3, "is_polar": false, "nearest_neighbours_Å": {"Ca–Zn": 3.17, "Ca–Ag": 3.18}, "neighbours": {"Ca1": "4 Ag at 3.18 Å, 4 Zn at 3.18 Å and 6 Ca (2 at 3.66 and 4 at 3.67 Å)", "Ca2": "2 Zn at 3.17 Å, 6 Ag (4 at 3.18 and 2 at 3.20 Å) and 6 Ca (2 at 3.66, 2 at 3.67 and 2 at 3.70 Å)", "Ag": "8 Ca (6 at 3.18 and 2 at 3.20 Å), 4 Ag (2 at 3.66 and 2 at 3.69 Å) and 2 Zn at 3.67 Å", "Zn": "8 Ca (4 at 3.17 and 4 at 3.18 Å) [cube]"}, "shortest_distances_of_other_pairs_Å": {"Zn–Zn": 3.66}, "lowest_mixture_of_other_formulas": [{"formula": "CaAg", "space_group": "Cmcm", "share_of_atoms": 0.417, "formation_energy_eV_per_atom": -0.306, "structure_is_from": "the Materials Project"}, {"formula": "Ca5Ag3", "space_group": "I4/mcm", "share_of_atoms": 0.333, "formation_energy_eV_per_atom": -0.257, "structure_is_from": "the Materials Project"}, {"formula": "CaZn2", "space_group": "Imma", "share_of_atoms": 0.25, "formation_energy_eV_per_atom": -0.318, "structure_is_from": "the Materials Project"}], "energy_above_that_mixture_meV_per_atom": 40}, "notes_on_the_results": {"notes": ["Another structure of this formula, one from Alexandria in space group P4/mmm, lies 2 meV per atom below the crystal, which counts as a tie, and has nearly the same volume.", "No lower state came from starting with parallel spins."]}, "run_times": {"relaxation_and_ground_state": ["The learned potential PET-MAD, first guess at the structure, which DFT may not use (6 atoms): 13 s on 4 vCPUs (AMD EPYC).", "r²SCAN single point, 5 runs (6 atoms): from 6 s (240 k-points, light settings) to 15 s (560 k-points) on 4 vCPUs, summing to 59 s.", "r²SCAN relaxation (6 atoms, 240 k-points, 4 steps): 15 s on 4 vCPUs (AMD EPYC).", "r²SCAN single point with band energies (6 atoms, 288 k-points, bands at 236 k-points): 8 s on 16 vCPUs (AMD EPYC).", "Together these used 7.9 vCPU-minutes."]}}